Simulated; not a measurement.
{"formula": "Rh2IrZn", "space_group": "Cm", "property": "electric field gradients and quadrupole couplings", "method": {"name": "r²SCAN", "program": "dft", "known_error": "These runs use's own PAW data, which differ from the ground state's."}, "notes": ["The gradients are for atoms at rest. Vzz is the tensor's principal value of largest size. A coupling is the size of eQVzz/h, for the isotope's tabulated quadrupole moment Q (Stone, IAEA, INDC(NDS)-0833, 2021). A site's number counts its element's sites in the structure's order.", "Spin–orbit coupling is left out, which can move the gradients at and beside Ir. In our tests it moved some heavy elements' by next to nothing, and Bi's in Bi₂Se₃ by over half."], "caution": "Some of these results are doubtful; see the notes after them.", "values": {"sites": {"Rh1": {"Vzz_1e21_V_per_m2": 1.44, "asymmetry": 0.79}, "Rh2": {"Vzz_1e21_V_per_m2": 7.44, "asymmetry": 0.69}, "Ir": {"Vzz_1e21_V_per_m2": -6.27, "asymmetry": 0.52, "Vzz_axis": "at 64° to its shortest bond (to Rh)", "isotope": "191Ir", "quadrupole_coupling_size_MHz": 124, "highest_NQR_line_MHz": 64.6}, "Zn": {"Vzz_1e21_V_per_m2": 3.08, "asymmetry": 0.12, "isotope": "67Zn", "quadrupole_coupling_size_MHz": 9.07, "highest_NQR_line_MHz": 2.71}}}, "structure": {"cell": {"a": 8.889, "b": 2.715, "c": 4.64, "beta": 100.33}, "sites": [["Rh", "2a", 0, 0, 0], ["Rh", "2a", 0.25, 0, 0.7297], ["Ir", "2a", 0.5039, 0, 0.5053], ["Zn", "2a", 0.7516, 0, 0.2317]], "relaxed_in": "r²SCAN", "starting_structure": "a calculated one from the Alexandria database"}, "ground_state": {"method": "r²SCAN", "program": "dft", "energy_above_hull_meV_per_atom": 66, "magnetic_order": "none"}, "notes_on_the_results": {"notes": ["By Löwdin's projections in the DFT code, Ir's d orbitals hold 7.97 electrons, and dxy + dx²−y² − (dxz + dyz)/2 − dz² is −0.07, with z along the axis of Vzz. These counts move charge from anions to cations, so they compare only between sites with like neighbours, and to about 0.03 electron. A positive imbalance makes Vzz more positive, but uneven p orbitals, which aren't counted, often outweigh it.", "The gradient at Ir is less sure than the known error says.", "At Rh1, Rh2 and Zn, a coarser mesh of k-points may change the gradient by up to a quarter, or by 0.04 × 10²¹ V/m² where it is small."]}, "run_times": {"this_property": ["r²SCAN single point with electric field gradients (4 atoms, 19,000 k-points): 2.9 min on 16 vCPUs (Intel Xeon).", "r²SCAN single point with electric field gradients on a coarser k-mesh as a check (4 atoms, 7,290 k-points): 3.1 min on 4 vCPUs (Intel Xeon).", "r²SCAN single point (4 atoms, 3,960 k-points): 37 s on 16 vCPUs (Intel Xeon).", "Together these used 69 vCPU-minutes."]}}